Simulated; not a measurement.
{"formula": "LaCo2Cu", "space_group": "R-3m", "property": "magnetocrystalline anisotropy and orbital moments", "method": {"name": "r²SCAN with spin–orbit coupling, in the projected form, by second variation, summed by tetrahedra", "program": "dft", "known_error": "On 20 ferromagnetic metals in our tests, given their measured structures and orders, it had the measured easy direction for 16 and the anisotropy constant within a factor of two for 10, but another order can reverse its sign. r²SCAN has no unique form for spins that can tilt. On 60 random magnets with small cells, in the DFT code but with smearing, older PAW data and coarser k-meshes, the spin–orbit part in its multicollinear form, which we trust less, differed from the projected form's by a median of 21%, and had the other sign for 6. In the projected form, second variation came within 10% of self-consistent runs for 56 of the 58 of those that had both."}, "notes": ["These values belong to the calculated collinear order, which may well not be the real one, and another order would have others.", "The anisotropy is for 0 K, and includes the dipolar energy. We haven't tested the orbital moments against measurements.", "The remaining notes are on the crystal's structure and ground state.", "r²SCAN puts the magnetic metals Cr, Fe and Co too low in energy beside many of their compounds, so one that has been made can seem unstable, most of all where that element is among its competing phases.", "r²SCAN can give a metal moments that are too large, or that the real one lacks, and can choose the wrong order."], "caution": "Some of these results are doubtful; see the notes after them.", "structure": {"cell": {"a": 4.144, "c": 14.759}, "sites": [["La", "3a", 0, 0, 0], ["Co", "6c", 0, 0, 0.1808], ["Cu", "3b", 0, 0, 0.5]], "relaxed_in": "r²SCAN", "starting_structure": "a calculated one from the Alexandria database"}, "values": {"anisotropy_constant_MJ_per_m3": -0.19, "anisotropy_energy_meV_per_magnetic_atom": -0.043, "easy_plane_at_right_angles_to": "c", "direction_is_clear_of_the_k_point_error": true, "orbital_moments_μB": {"spins along c": {"Co": 0.076, "Cu": 0.0}, "spins along a": {"Co": 0.078, "Cu": 0.006}}}, "ground_state": {"method": "r²SCAN", "program": "dft", "energy_above_hull_meV_per_atom": 121, "magnetic_order": "antiferromagnetic"}, "notes_on_the_results": {"notes": ["In the calculated order, spins are parallel out to 4.80 Å, and opposed in all of the Co–Co pairs at 5.10 Å and in all at 5.34 Å. The real crystal's pattern can be another.", "Spin–orbit coupling is added to the collinear state by second variation. In r²SCAN the spin moments within atomic spheres are Co ±1.61, Cu ±0.05 μB.", "The spins lie in the plane at right angles to c. Along c they cost 0.043 meV per magnetic atom more, so K = −0.186 MJ/m³, to within about 0.002 from the k-points and how they are summed.", "In meV per magnetic atom, the energy along a less that along c is made of −0.0046 from spin–orbit coupling in second variation with smearing, −0.0004 from removing the smearing and −0.0376 from the dipolar fields between the atoms (without a sample's shape). Half the change in each element's spin–orbit energy is La −0.0435, Co +0.1524, Cu −0.1124. That splits what two elements cause together equally between them, and would add up to the first part if second order were exact.", "Orbital moments are means over a site's atoms, projected on orthogonalised (Löwdin) atomic orbitals, in second variation, and positive where parallel to the atom's spin.", "The elements' parts nearly cancel, so second variation may be far off a self-consistent result.", "The dipolar part is summed over the spin density of the run without spin–orbit coupling. It leaves out each atom's field on itself, taking an atom to be all the points that lie nearest to it. With touching spheres as the atoms, it would be −0.0385 meV per magnetic atom, in place of −0.0376.", "In its projected form, r²SCAN sees the spin density only along the direction that is being tested, so a tilt of the spins away from that direction has no exchange field.", "The finest k-mesh has 3,136 points. The directions' energies are summed on it by tetrahedra, which have no smearing but converge more slowly with the k-mesh. The density, the spin and orbital moments and the elements' shares have a Gaussian smearing of 0.1 eV. The PAW data and the cutoff, of 561 eV, are the defaults of the DFT code."]}, "run_times": {"this_property": ["r²SCAN single point (8 atoms, 392 k-points, spin-polarised): 30 s on 4 vCPUs (Intel Xeon).", "NumPy and SciPy, dipolar sum over the spin density: 5 s on 4 vCPUs (Intel Xeon).", "r²SCAN single point with force-theorem magnetic anisotropy, continued from the converged state, 2 runs (8 atoms, 392 k-points, spin-polarised): 71 s and 4.4 min (3,136-point k-mesh for the non-self-consistent bands) on 4 vCPUs (Intel Xeon).", "Together these used 25 vCPU-minutes."]}}